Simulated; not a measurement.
{"material": "amorphous SiO₂/largely crystalline HfO₂ with an oxide layer of 75% Al and 25% Po", "family": "dipole layers between amorphous silica and largely crystalline hafnia", "design": {"dopant": "Po", "codopant": "Al", "share": 75}, "added_cations_1e14_per_cm2": {"Al": 5.44, "Po": 1.81}, "method": "Learned potentials made this structure. NEP89 quenched the two films, and PET-MAD relaxed them, and then, with every mass set to 25 u, melted the middle of the stack at 5000 K, held it at 3200 K for 4.5 ps, cooled it to 1400 K in 9 ps and then to 100 K, and relaxed it. r²SCAN at 500 eV (PAW, Γ point, dipole correction) then relaxed it for up to 12 steps, towards 0.12 eV/Å. Atoms tagged 0 stayed where the potentials put them, and those tagged 2 moved as one body. The undoped stacks' and crystalline oxides' values were calculated beforehand in the DFT code, with the same PAW files. A threshold shift is the vacuum step of a blank, which is the same stack with a layer of HfO₂, less this stack's.", "check_against_measurements": "This method missed its check: for six elements, differences between mean shifts were 0.32 V off, where 0.25 was allowed and predicting no change gives 0.44. That supports a large change's direction, and not its size. The other quantities are unchecked. Measured with Al alone, in other stacks: +40 mV for each 10¹⁴/cm² (Suarez-Segovia et al., IEEE Electron Device Letters), and +0.12 V for 0.56 nm of its oxide (Zheng et al., IEEE Transactions on Electron Devices, 2022). No measured shift was compared for Po.", "limits": "There is no silicon channel, gate metal or fixed charge, and the layer was put at the interface by hand. The potentials have no explicit long-range electrostatics. PET-MAD's energies favour large dipoles more than r²SCAN's do, so it probably exaggerates differences between layers. The slab's free faces can set its gap. The melt's height is fixed by an assumed volume for each oxide, which the added thickness mostly repeats.", "note": "This is one small glass. Its step scatters from glass to glass by 0.6 to 1.2 V, depending on the layer, so only the mean of many is a prediction. A state's shares are as the DFT code divides it among the atoms, and another division would give other shares.", "zero_of_the_shifts": "The blank only adds HfO₂ to HfO₂, which should shift nothing, yet its vacuum step lies 0.26 ± 0.05 V from that of the stack with no layer, for an unknown cause. So the zero of these shifts is unsure by about that much, and those from the blank were mostly more negative than the measured ones.", "threshold_shift_of_all_cells_V": {"mean": -0.368, "standard_error": 0.079, "cells": 126, "mean_from_the_stack_with_no_layer": -0.106}, "r2SCAN": {"vacuum_step_hafnia_less_silica_eV": -2.039, "slab_gap_eV": 1.338, "highest_filled_state_shares": {"Si": 0.01, "O": 0.32, "Hf": 0.0, "Al": 0.01, "Po": 0.65}, "lowest_empty_state_shares": {"Si": 0.01, "O": 0.43, "Hf": 0.32, "Al": 0.01, "Po": 0.23}, "threshold_shift_V": 0.434, "largest_force_left_eV_per_angstrom": 0.252, "dopants": {"Al": {"effective_coordination_number": 3.95, "oxygen_bond_angstrom": 1.79, "share_of_its_oxygens_on_Si": 0.42, "share_of_its_oxygens_on_Hf": 0.47}, "Po": {"effective_coordination_number": 2.85, "oxygen_bond_angstrom": 2.103, "share_of_its_oxygens_on_Si": 0.4, "share_of_its_oxygens_on_Hf": 0.4}}, "Si_O_Si_bridges": 42, "oxygens_on_one_Si": 12, "O_O_bonds": 1}, "structure_from_the_learned_potentials": {"cell_angstrom": [10.5, 10.5, 29.0], "elements": "Si Si O O Si O O Si O Si Si Si O O O O Si Si O O O O Si O O O O O Si O Si O O O O O Si O Si O Si O O O O O O O O O Si O Si Si Si Si O Si O O O O O Si Si O O O O O O Si O Hf O Hf O O O O O O O O O Hf O Hf Hf O O O O O O Hf Hf O Hf Hf O O O O O O Hf Hf O Hf Hf Hf O O Hf O Hf O O Hf O Hf O O Hf Hf O Hf O O O O O O Hf O O O O Hf O Hf O O O O Al Al O O O Po Al O Al O O O O Al O O Al O Po", "tags": "011000010001101000101101010110100101011010111000000101110001111011010101222121111121211212211212111121122221112122212222222212112221112211221111111111111111111111111", "positions_angstrom": [[4.136, 7.156, 6.477], [6.791, 10.069, 11.916], [8.663, 3.057, 13.224], [8.192, 3.64, 8.796], [0.783, 10.255, 6.129], [3.46, 0.611, 9.161], [5.888, 6.121, 8.696], [5.104, 6.288, 11.751], [10.328, 5.417, 8.074], [1.398, 2.364, 6.623], [1.23, 7.497, 6.048], [7.572, 7.322, 12.796], [7.853, 9.434, 10.841], [1.045, 3.868, 6.199], [2.369, 4.108, 10.449], [9.166, 0.664, 8.994], [3.33, 0.616, 7.554], [4.938, 7.411, 9.093], [6.738, 6.416, 11.769], [4.761, 0.127, 7.015], [6.145, 2.21, 14.187], [9.035, 7.706, 12.243], [5.347, 4.935, 7.674], [2.685, 0.266, 11.523], [4.253, 4.158, 8.583], [6.582, 8.744, 13.034], [7.31, 9.97, 7.23], [1.045, 6.31, 10.184], [9.305, 8.635, 10.862], [4.71, 5.647, 6.358], [10.112, 3.851, 13.328], [0.608, 2.029, 8.004], [0.932, 1.259, 5.494], [0.515, 1.526, 10.678], [3.703, 7.352, 8.036], [4.755, 4.819, 11.235], [5.804, 9.42, 7.299], [4.33, 2.379, 10.726], [8.582, 2.327, 16.637], [8.168, 1.87, 6.849], [10.186, 1.879, 9.327], [9.794, 10.191, 6.726], [7.631, 0.654, 12.777], [5.363, 0.034, 11.272], [2.428, 9.782, 17.57], [0.265, 6.257, 5.605], [1.03, 7.616, 7.678], [5.348, 8.243, 6.23], [2.071, 10.156, 7.148], [5.714, 8.797, 8.802], [7.937, 3.423, 7.222], [9.375, 3.302, 9.583], [8.584, 0.428, 7.473], [1.052, 0.302, 11.623], [3.944, 3.862, 10.189], [1.414, 5.146, 11.261], [6.418, 3.913, 7.045], [10.377, 4.962, 6.512], [2.784, 7.264, 5.62], [4.679, 6.751, 13.31], [0.126, 9.527, 11.187], [0.169, 4.29, 11.855], [8.434, 1.47, 15.279], [0.256, 6.779, 8.843], [3.989, 0.798, 10.682], [4.524, 7.354, 10.662], [2.973, 2.084, 6.924], [9.575, 7.755, 9.521], [0.846, 8.879, 5.278], [0.663, 2.997, 14.214], [8.918, 4.305, 6.267], [7.661, 1.916, 13.838], [3.506, 0.36, 23.658], [10.126, 7.358, 22.194], [5.992, 2.109, 21.894], [8.356, 5.609, 19.657], [5.989, 5.608, 21.901], [4.599, 5.725, 18.103], [4.776, 2.096, 18.458], [7.326, 0.465, 19.817], [7.288, 7.304, 19.812], [4.648, 9.038, 17.993], [0.74, 9.107, 21.902], [1.543, 8.394, 13.431], [0.738, 5.609, 21.908], [0.354, 7.248, 17.929], [10.079, 9.145, 17.972], [2.213, 2.109, 23.286], [5.902, 0.323, 18.341], [8.754, 3.857, 23.663], [8.715, 2.114, 21.699], [4.545, 7.451, 20.041], [9.884, 0.387, 19.931], [3.468, 2.116, 21.702], [6.111, 7.538, 16.205], [10.125, 3.858, 22.191], [3.183, 2.196, 19.599], [7.15, 5.714, 17.689], [0.539, 3.786, 18.233], [8.472, 2.097, 19.636], [5.99, 9.108, 21.899], [2.085, 7.31, 19.036], [9.925, 3.576, 19.999], [3.466, 9.106, 21.706], [3.504, 3.858, 23.661], [8.712, 5.607, 21.706], [2.212, 5.607, 23.291], [3.227, 9.17, 19.539], [9.933, 5.542, 18.506], [8.605, 9.149, 19.57], [2.211, 9.107, 23.289], [0.792, 0.364, 18.171], [8.754, 0.361, 23.653], [8.753, 7.358, 23.664], [7.46, 9.107, 23.287], [7.18, 9.145, 18.1], [10.128, 0.359, 22.186], [6.313, 3.857, 23.712], [3.463, 5.607, 21.704], [7.462, 2.109, 23.283], [3.503, 7.357, 23.659], [4.878, 0.359, 22.188], [6.315, 0.36, 23.712], [1.063, 3.857, 23.718], [3.332, 5.705, 19.642], [7.46, 5.607, 23.289], [7.32, 3.846, 19.589], [5.711, 3.936, 18.108], [1.065, 0.359, 23.712], [1.063, 7.36, 23.722], [6.312, 7.359, 23.715], [4.533, 3.966, 20.031], [4.619, 0.17, 19.996], [0.808, 0.426, 15.828], [4.875, 3.858, 22.187], [8.714, 9.104, 21.704], [5.184, 3.511, 16.316], [2.05, 0.346, 19.815], [0.74, 2.11, 21.899], [4.875, 7.356, 22.188], [1.166, 7.865, 15.976], [5.908, 7.416, 18.338], [2.058, 4.132, 19.485], [9.854, 7.501, 19.961], [7.349, 6.766, 14.295], [9.741, 1.897, 17.787], [1.56, 1.563, 14.552], [10.056, 5.231, 15.822], [9.278, 6.765, 16.321], [9.955, 5.26, 14.122], [1.802, 2.156, 18.012], [0.164, 9.258, 14.75], [3.843, 9.689, 16.455], [3.234, 1.627, 14.847], [7.568, 6.554, 16.104], [5.091, 0.462, 16.364], [3.982, 8.57, 15.063], [1.048, 5.166, 16.772], [2.239, 5.832, 12.491], [5.558, 7.833, 14.534], [7.293, 2.103, 17.647], [0.806, 0.469, 13.255], [4.847, 2.04, 15.385], [9.078, 3.856, 16.439], [2.533, 6.85, 14.292]]}, "structure_after_r2SCAN": {"cell_angstrom": [10.5, 10.5, 29.0], "elements": "Si Si O O Si O O Si O Si Si Si O O O O Si Si O O O O Si O O O O O Si O Si O O O O O Si O Si O Si O O O O O O O O O Si O Si Si Si Si O Si O O O O O Si Si O O O O O O Si O Hf O Hf O O O O O O O O O Hf O Hf Hf O O O O O O Hf Hf O Hf Hf O O O O O O Hf Hf O Hf Hf Hf O O Hf O Hf O O Hf O Hf O O Hf Hf O Hf O O O O O O Hf O O O O Hf O Hf O O O O Al Al O O O Po Al O Al O O O O Al O O Al O Po", "tags": "011000010001101000101101010110100101011010111000000101110001111011010101222121111121211212211212111121122221112122212222222212112221112211221111111111111111111111111", "positions_angstrom": [[4.136, 7.156, 6.477], [6.798, 10.137, 11.795], [8.543, 3.304, 12.89], [8.192, 3.64, 8.796], [0.783, 10.255, 6.129], [3.46, 0.611, 9.161], [5.888, 6.121, 8.696], [5.123, 6.317, 11.684], [10.328, 5.417, 8.074], [1.398, 2.364, 6.623], [1.23, 7.497, 6.048], [7.564, 7.309, 12.607], [7.865, 9.56, 10.712], [1.045, 3.868, 6.199], [2.361, 4.068, 10.296], [9.166, 0.664, 8.994], [3.33, 0.616, 7.554], [4.938, 7.411, 9.093], [6.739, 6.51, 11.489], [4.761, 0.127, 7.015], [5.967, 2.595, 13.714], [8.993, 7.789, 12.064], [5.347, 4.935, 7.674], [2.66, 0.286, 11.527], [4.253, 4.158, 8.583], [6.625, 8.812, 12.897], [7.31, 9.97, 7.23], [1.093, 6.349, 10.144], [9.303, 8.72, 10.735], [4.71, 5.647, 6.358], [10.018, 4.051, 13.064], [0.608, 2.029, 8.004], [0.932, 1.259, 5.494], [0.585, 1.605, 10.581], [3.703, 7.352, 8.036], [4.75, 4.828, 11.216], [5.804, 9.42, 7.299], [4.321, 2.382, 10.735], [8.405, 2.925, 16.233], [8.168, 1.87, 6.849], [10.179, 1.894, 9.305], [9.794, 10.191, 6.726], [7.528, 0.808, 12.645], [5.334, 0.036, 11.211], [2.384, 10.52, 17.173], [0.265, 6.257, 5.605], [1.03, 7.616, 7.678], [5.348, 8.243, 6.23], [2.071, 10.156, 7.148], [5.714, 8.797, 8.802], [7.937, 3.423, 7.222], [9.358, 3.306, 9.573], [8.584, 0.428, 7.473], [1.014, 0.37, 11.553], [3.946, 3.861, 10.178], [1.427, 5.095, 11.134], [6.418, 3.913, 7.045], [10.377, 4.962, 6.512], [2.784, 7.264, 5.62], [4.783, 6.864, 13.187], [0.117, 9.634, 10.962], [0.127, 4.242, 11.58], [8.195, 1.918, 15.003], [0.256, 6.779, 8.843], [3.956, 0.806, 10.681], [4.439, 7.347, 10.614], [2.973, 2.084, 6.924], [9.561, 7.769, 9.436], [0.846, 8.879, 5.278], [0.486, 3.262, 14.106], [8.918, 4.305, 6.267], [7.5, 2.219, 13.502], [3.283, 0.919, 23.206], [9.903, 7.917, 21.742], [5.769, 2.668, 21.442], [8.093, 6.116, 19.22], [5.766, 6.167, 21.449], [4.437, 6.26, 17.638], [4.551, 2.618, 18.01], [7.138, 1.018, 19.359], [7.087, 7.855, 19.302], [4.505, 9.585, 17.499], [0.518, 9.665, 21.45], [0.694, 8.761, 13.324], [0.515, 6.168, 21.456], [0.178, 7.747, 17.634], [9.86, 9.679, 17.668], [1.99, 2.668, 22.834], [5.713, 0.834, 17.881], [8.531, 4.416, 23.211], [8.492, 2.673, 21.247], [4.38, 7.993, 19.583], [9.677, 0.966, 19.539], [3.245, 2.674, 21.25], [6.114, 7.967, 15.718], [9.902, 4.417, 21.739], [2.965, 2.729, 19.146], [6.984, 6.136, 17.287], [0.341, 4.339, 17.83], [8.256, 2.661, 19.192], [5.768, 9.666, 21.447], [1.921, 7.878, 18.681], [9.699, 4.141, 19.599], [3.243, 9.665, 21.254], [3.281, 4.417, 23.209], [8.489, 6.166, 21.254], [1.989, 6.166, 22.839], [3.078, 9.738, 19.021], [9.67, 6.054, 18.112], [8.392, 9.702, 19.13], [1.988, 9.666, 22.837], [0.6, 0.903, 17.761], [8.531, 0.92, 23.201], [8.53, 7.917, 23.212], [7.238, 9.666, 22.835], [7.021, 9.706, 17.63], [9.906, 0.918, 21.734], [6.09, 4.416, 23.26], [3.24, 6.166, 21.252], [7.24, 2.668, 22.831], [3.28, 7.916, 23.207], [4.656, 0.918, 21.736], [6.092, 0.919, 23.26], [0.84, 4.416, 23.266], [3.17, 6.263, 19.169], [7.238, 6.166, 22.837], [7.065, 4.368, 19.244], [5.503, 4.44, 17.635], [0.843, 0.918, 23.26], [0.84, 7.919, 23.27], [6.09, 7.918, 23.263], [4.337, 4.511, 19.581], [4.445, 0.714, 19.565], [0.474, 0.814, 15.619], [4.652, 4.417, 21.735], [8.492, 9.663, 21.252], [4.942, 3.994, 15.847], [1.863, 0.883, 19.428], [0.518, 2.669, 21.447], [4.652, 7.915, 21.736], [0.962, 8.556, 15.956], [5.729, 7.981, 17.803], [1.867, 4.694, 19.075], [9.64, 8.028, 19.596], [7.44, 6.563, 13.994], [9.532, 2.479, 17.399], [1.316, 1.775, 14.348], [10.029, 5.759, 15.344], [9.179, 7.28, 15.879], [9.931, 5.543, 13.667], [1.584, 2.706, 17.611], [-0.353, 9.507, 14.815], [3.608, 10.542, 15.772], [3.054, 1.663, 14.769], [7.475, 6.83, 15.698], [5.133, 1.028, 15.942], [3.954, 9.277, 14.581], [0.886, 5.708, 16.476], [2.207, 5.604, 12.428], [5.307, 8.279, 14.175], [7.104, 2.778, 17.246], [0.629, 0.789, 13.06], [4.731, 2.49, 14.965], [8.914, 4.435, 15.975], [2.388, 7.464, 13.419]]}, "run_times": ["melt and quench of 2 cells with the learned potential PET-MAD, 64 runs (165 atoms): 3,810 to 7,407 s each on 4 vCPUs (AMD EPYC).", "r²SCAN relaxation, 127 runs (165 atoms): 298 to 1,766 s each on 16 vCPUs (AMD EPYC, Intel Xeon).", "HSE06 single point, 4 runs (165 atoms): 636 to 881 s each on 16 vCPUs (AMD EPYC, Intel Xeon)."]}